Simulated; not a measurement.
{"formula": "IrSbS0.5Te0.5", "space_group": "P2_13", "property": "random alloy", "of": {"alloy": "IrSbS1-xTex", "x": 0.5}, "method": {"name": "r²SCAN on a special quasirandom cell of 96 atoms, at 0 K and without the entropy of mixing; the gap is HSE06's without spin–orbit coupling, self-consistent on one k-point, plus what a dense mesh adds in the end members, and with degenerate band edges averaged", "program": "The DFT code, and icet 4.0 for the arrangement", "known_error": "In our tests on nine compounds of Pd, Pt or Ir without moments, none an oxide, fluoride or chloride, HSE06 missed the measured gap by 0.3 eV on average, either way; in 15 alloys, mostly of tetrahedral semiconductors, its bowing was 0.2 eV off on average."}, "notes": ["A point with no name holds a band edge of an end member, and in the alloy may lie on a valley's slope.", "The distances are means over each shared site's 4 nearest atoms.", "Coordinates of k are in the reciprocal axes of the conventional cell."], "values": {"band_gap_eV": 1.67, "band_gap_with_spin_orbit_eV": 1.61, "gap_type": "indirect", "valence_top_at": "near k = (0.4, 0, 0.33)", "conduction_bottom_at": "Γ", "least_direct_gap_eV": 2.0, "gaps_to_the_conduction_edge_at_other_points_eV": {"near k = (0.2, 0.2, 0)": 1.74, "near k = (0.2, 0, 0)": 1.77, "near k = (0.48, 0.48, 0.48)": 1.85}, "bowing_at_this_x_eV": 0.5, "bowing_with_spin_orbit_eV": 0.4, "end_members_gaps_in_this_structure_eV": {"IrSbS": 2.21, "IrSbTe": 1.3}, "mixing_energy_meV_per_atom": 51.4, "interaction_parameter_eV_per_shared_site": 0.617, "formation_energy_eV_per_atom": -0.482, "density_g_per_cm3": 10.58, "volume_Å3_per_atom": 20.6, "volume_above_vegards_law_percent": 0.8, "mean_nearest_neighbour_distances_Å": {"Ir–S": 2.55, "Ir–Te": 2.63, "Sb–S": 2.56, "Sb–Te": 2.77}}, "structure": {"cell": {"a": 6.276}, "sites": [["Ir", "4a", 0.0036, 0.0036, 0.0036], ["Sb", "4a", 0.3757, 0.3757, 0.3757], [{"S": 0.5, "Te": 0.5}, "4a", 0.6208, 0.6208, 0.6208]], "relaxed_in": "r²SCAN", "starting_structure": "one between the relaxed IrSbS and IrSbTe, both begun in the structure of IrSbS, which is a calculated one from the Materials Project"}, "ground_state": {"method": "r²SCAN", "program": "dft", "energy_above_hull_meV_per_atom": 53}, "notes_on_the_results": {"notes": ["The gap with spin–orbit coupling is HSE06's, less the 0.06 eV that the coupling takes from r²SCAN's gap in this cell.", "The bowing is of the gap from near k = (0.4, 0, 0.33) to Γ, which is 2.29 eV in IrSbS and 1.30 in IrSbTe.", "The structure is the supercell's average, in IrSbS's symmetry, and the atoms lie up to 0.15 Å from its sites. A learned potential took the relaxation's first steps, and DFT finished it.", "The formation energy is relative to fcc Ir, rhombohedral Sb, orthorhombic S₈ and trigonal Te."]}, "run_times": {"this_property": ["r²SCAN single point, 3 runs (12 atoms): from 5 s (32 k-points) to 14 s (250 k-points) on 4 vCPUs (AMD EPYC), summing to 32 s.", "r²SCAN relaxation (12 atoms, 54 k-points, 5 steps): 13 s on 4 vCPUs (AMD EPYC).", "r²SCAN single point with band energies, 5 runs (12 atoms, 54 k-points): from 8 s (bands at 10 k-points) to 16 s (bands at 42 k-points) on 4 vCPUs (AMD EPYC), summing to 58 s.", "r²SCAN+SOC single point with band energies, 3 runs (12 atoms, 32 k-points): from 8 s (bands at 11 k-points) to 10 s (with a search for the band edges over many further k-points) on 16 vCPUs (AMD EPYC), summing to 27 s.", "The learned potential PET-MAD, first guess at the structure, which DFT may not use (12 atoms): 13 s on 4 vCPUs (AMD EPYC).", "r²SCAN single point, 5 runs (12 atoms): from 13 s (32 k-points, spin-polarised) to 18 s (64 k-points) on 4 vCPUs (AMD EPYC), summing to 72 s.", "r²SCAN relaxation, 3 runs (12 atoms): from 10 s (32 k-points, 2 steps) to 14 s (3×3×3 k-mesh, 5 steps) on 4 vCPUs (AMD EPYC), summing to 38 s.", "r²SCAN relaxation (96 atoms, 2×2×2 k-mesh, 4 steps): 2.0 min on 16 vCPUs (AMD EPYC).", "r²SCAN single point with band energies, 5 runs (12 atoms): from 8 s (32 k-points, bands at 10 k-points) to 15 s (32 k-points, bands at 33 k-points) on 4 vCPUs (AMD EPYC), summing to 56 s.", "r²SCAN single point with band energies (96 atoms, 1 k-point, bands at 20 k-points): 2.4 min on 16 vCPUs (AMD EPYC).", "The learned potential PET-MAD, relaxations of the shaken end members, with the choice of their supercell (96 atoms): 33 s on 4 vCPUs (AMD EPYC).", "HSE06 single point with band energies, 4 runs (12 atoms, bands at 5 k-points): from 21 s (8 k-points) to 43 s (54 k-points) on 16 vCPUs (AMD EPYC), summing to 2.2 min.", "icet and the learned potential PET-MAD, search for a special quasirandom structure, and its relaxation to start DFT from (96 atoms): 40 s on 4 vCPUs (AMD EPYC).", "r²SCAN+SOC single point with band energies, 2 runs (12 atoms, 8 k-points, bands at 5 k-points): 23 to 33 s each on 4 vCPUs (AMD EPYC).", "r²SCAN+SOC single point with band energies (96 atoms, 1 k-point, bands at 2 k-points): 3.0 min on 16 vCPUs (AMD EPYC).", "HSE06 single point with unfolded bands (96 atoms, 1 k-point, bands at 5 k-points): 56 min on 32 vCPUs (AMD EPYC).", "Together these used 33 vCPU-hours.", "Of these, the runs added for a random alloy's supercell (methods run: r²SCAN, a learned potential, HSE06, r²SCAN+SOC) used 33 vCPU-hours.", "A calculation may also rest on runs that weren't added for it.", "Its runs, timed or not, include those on its pure end members."]}}